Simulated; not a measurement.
{"formula": "MoNiPdPt", "space_group": "P4mm", "property": "electric field gradients and quadrupole couplings", "method": {"name": "r²SCAN", "program": "our DFT code", "known_error": "These runs use's own PAW data, which differ from the ground state's."}, "notes": ["The gradients are for atoms at rest. Vzz is the tensor's principal value of largest size. A coupling is the size of eQVzz/h, for the isotope's tabulated quadrupole moment Q (Stone, IAEA, INDC(NDS)-0833, 2021).", "Spin–orbit coupling is left out, which can move the gradients at and beside Pt. In our tests it moved some heavy elements' by next to nothing, and Bi's in Bi₂Se₃ by over half.", "We haven't compared a gradient at Pt with measurement, so the known error doesn't cover it."], "caution": "Some of these results are doubtful; see the notes after them.", "structure": {"cell": {"a": 2.729, "c": 7.505}, "sites": [["Mo", "1a", 0, 0, 0], ["Ni", "1b", 0.5, 0.5, 0.2228], ["Pd", "1a", 0, 0, 0.4604], ["Pt", "1b", 0.5, 0.5, 0.7385]], "relaxed_in": "r²SCAN", "starting_structure": "a calculated one from the Alexandria database"}, "values": {"sites": {"Mo": {"Vzz_1e21_V_per_m2": 3.07, "asymmetry": 0.0, "isotope": "95Mo", "quadrupole_coupling_size_MHz": 1.63, "highest_NQR_line_MHz": 0.489}, "Ni": {"Vzz_1e21_V_per_m2": 1.14, "asymmetry": 0.0, "isotope": "61Ni", "quadrupole_coupling_size_MHz": 4.46, "highest_NQR_line_MHz": 2.23}, "Pd": {"Vzz_1e21_V_per_m2": 1.65, "asymmetry": 0.0, "isotope": "105Pd", "quadrupole_coupling_size_MHz": 26.4, "highest_NQR_line_MHz": 7.92}, "Pt": {"Vzz_1e21_V_per_m2": 2.35, "asymmetry": 0.0, "Vzz_axis": "along c"}}}, "ground_state": {"method": "r²SCAN", "program": "our DFT code", "energy_above_hull_meV_per_atom": 71, "magnetic_order": "none"}, "notes_on_the_results": {"notes": ["By Löwdin's projections in our DFT code, Pt's d orbitals hold 8.90 electrons, and dxy + dx²−y² − (dxz + dyz)/2 − dz² is −0.02, with z along the axis of Vzz. These counts move charge from anions to cations, so they compare only between sites with like neighbours, and to about 0.03 electron. A positive imbalance makes Vzz more positive, but uneven p orbitals, which aren't counted, often outweigh it.", "The gradient at Pd and Pt is what is left of large parts that cancel. In our repeats of gradients over 0.3 × 10²¹ V/m² that passed our other checks, our DFT code's and VASP's sizes differed by over a quarter at 3 of 36 sites of Pd.", "The gradient at Ni is less sure than the known error says. In our repeats of gradients over 0.3 × 10²¹ V/m² that passed our other checks, our DFT code's and VASP's sizes differed by over a quarter at 17 of 48 sites of Ni, against 4% of the sites of most other elements.", "At Mo, Ni and Pd, a coarser mesh of k-points may change the gradient by up to a quarter, or by 0.04 × 10²¹ V/m² where it is small."]}, "run_times": {"this_property": ["Our DFT code, r²SCAN single point with electric field gradients (4 atoms, 17,640 k-points): 2.8 min on 4 vCPUs (Intel Xeon).", "Our DFT code, r²SCAN single point with electric field gradients on a coarser k-mesh as a check (4 atoms, 7,056 k-points): 1.8 min on 4 vCPUs (Intel Xeon).", "Our DFT code, r²SCAN single point (4 atoms, 3,888 k-points): 86 s on 4 vCPUs (Intel Xeon).", "Together these used 24 vCPU-minutes."]}}